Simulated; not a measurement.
{"formula": "LaAl3", "space_group": "P6_3/mmc", "property": "relaxed structure and ground state", "method": {"name": "SCAN", "program": "VASP 6.6.1", "in_general": "The crystal is relaxed with density functional theory in VASP, a plane-wave PAW code, using SCAN, a meta-GGA functional, with spin. DFT starts from a learned potential's guess (PET-MAD or PET-OMat) where that lies near the starting structure, and from the starting structure too where the guess goes far. A few collinear magnetic orders are tried wherever a moment survives, and the relaxation keeps the starting symmetry unless such an order lowers it. All this is at 0 K, for perfectly ordered crystals, without zero-point energy, spin–orbit coupling, a Hubbard U or long-range dispersion forces. VASP gives the energies, forces and stresses, and our own optimiser moves the atoms and the cell, with the stress corrected for the finite cutoff."}, "structure": {"cell": {"a": 6.702, "c": 4.573}, "sites": [["La", "2c", "1/3", "2/3", 0.25], ["Al", "6h", 0.8633, 0.7266, 0.25]], "relaxed_in": "SCAN", "starting_structure": "a calculated one from the Materials Project", "before_relaxation": {"space_group": "P6_3/mmc", "cell": {"a": 6.695, "c": 4.622}, "sites": [["La", "2c", "1/3", "2/3", 0.25], ["Al", "6h", 0.8645, 0.729, 0.25]]}}, "values": {"volume_Å3_per_atom": 22.23, "density_g_per_cm3": 4.11, "formation_energy_eV_per_atom": -0.477, "band_gap_eV": 0.0, "magnetic_order": "none"}, "notes_on_the_results": {"notes": ["Relaxed LaAl₃: space group P6_3/mmc, 8 atoms in the primitive cell, 22.23 Å³ per atom, 4.11 g/cm³", "Neighbours: La has 12 Al (6 at 3.23 and 6 at 3.37 Å) [distorted anticuboctahedron]. Al has 6 Al (2 at 2.75 and 4 at 2.78 Å) and 4 La (2 at 3.23 and 2 at 3.37 Å).", "Formation energy: −0.477 eV per atom, from double hcp La (space group P6_3/mmc) and fcc Al (space group Fm-3m).", "Magnetism: no moments. The relaxation ended with a net 0.07 μB in its cell of 8 atoms, which counts as only a trace, so the final run had no spin.", "Band gap (SCAN): none, so it is a metal. The density of states at the Fermi level, averaged over about 0.1 eV, is 0.37 per eV per atom."]}, "run_times": {"this_calculation": ["VASP, SCAN single point, 2 runs (8 atoms): 1.8 min (324 k-points) and 3.2 min (36 k-points, spin-polarised, light settings) on 4 vCPUs (Intel Xeon).", "The learned potential PET-OMat, finite-difference Hessian to precondition DFT's relaxation, 2 runs (8 atoms): 7 to 8 s each on 4 vCPUs (Intel Xeon).", "VASP, SCAN relaxation, 2 runs (8 atoms): 3.2 min (324 k-points, 4 steps) and 7.2 min (175 k-points, spin-polarised, 5 steps) on 16 vCPUs (AMD EPYC).", "VASP, SCAN single point with band energies (8 atoms, 324 k-points, bands at 78 k-points): 4.9 min on 4 vCPUs (Intel Xeon).", "Together these used 3.5 vCPU-hours."]}}